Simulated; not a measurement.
{"formula": "ScRh2Sn", "space_group": "I4/mmm", "property": "Mössbauer parameters", "of": {"nucleus": "119Sn"}, "method": {"name": "r²SCAN", "program": "dft", "known_error": "In our tests its isomer shifts missed 27 measured ones by 0.12 mm/s on average, and its splittings were typically a quarter off, and too large for tin(II)."}, "notes": ["The parameters are for atoms at rest. Velocities are for the γ ray of 23.87 keV. The splitting has the sign of eQVzz, for the excited level's tabulated quadrupole moment Q of −132 mb (Stone, IAEA, INDC(NDS)-0833, 2021).", "The isomer shift is against CaSnO₃ or SnO₂, from the density at the nucleus by a straight line that is fitted to the measured shifts of 27 sites. How well it ranks similar crystals hasn't been tested.", "Spin–orbit coupling is left out, which can move the gradients at and beside Sn. In our tests it moved some heavy elements' by next to nothing, and Bi's in Bi₂Se₃ by over half."], "values": {"sites": {"Sn": {"isomer_shift_mm_per_s": 1.38, "quadrupole_splitting_mm_per_s": 0.09, "Vzz_1e21_V_per_m2": -1.14, "asymmetry": 0, "Vzz_axis": "along c"}}}, "structure": {"cell": {"a": 4.338, "c": 6.962}, "sites": [["Sc", "2a", 0, 0, 0], ["Rh", "4d", 0, 0.5, 0.25], ["Sn", "2b", 0, 0, 0.5]], "relaxed_in": "r²SCAN", "starting_structure": "a calculated one from the Open Quantum Materials Database"}, "ground_state": {"method": "r²SCAN", "program": "dft", "energy_above_hull_meV_per_atom": 0, "magnetic_order": "none"}, "notes_on_the_results": {"notes": ["By Löwdin's projections, Sn's valence shell holds 1.32 s and 2.94 p electrons, of which the p orbital along the axis of Vzz holds 1.01 electrons, and the two across it 0.97 each on average. These counts move charge from anions to cations, so they compare only between sites with like neighbours, and to about 0.03 electron. In our tests an imbalance of under 0.2 electron followed the gradient poorly. In a few test crystals an s electron was worth about +3.6 mm/s of shift, and a p electron −0.4."]}, "run_times": {"this_property": ["r²SCAN single point with electric field gradients (4 atoms, 15,552 k-points): 15 s on 16 vCPUs (AMD EPYC).", "r²SCAN single point with electric field gradients (4 atoms, 19×19×19 k-mesh): 26 s on 4 vCPUs (AMD EPYC).", "r²SCAN single point (4 atoms, 15×15×15 k-mesh): 20 s on 4 vCPUs (AMD EPYC).", "Together these used 7.1 vCPU-minutes."]}}